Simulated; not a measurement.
{"formula": "NH4N5", "space_group": "Pcca", "property": "orbital make-up of the electronic states", "method": {"name": "r²SCAN+rVV10, with Löwdin's projections of the states", "program": "our DFT code", "known_error": "In our tests on 61 crystals, our DFT code and VASP agreed within 0.05 eV on a centre and 1 point on a share nine times in ten, but another choice of orbitals often changes a share by 10 to 60% of itself, and typically moves a centre by 0.1 eV, or by 0.3 for an early metal's d and 0.7 for a metal's p."}, "notes": ["Our DFT code projects the states on free atoms' orbitals, made orthogonal by Löwdin's method, and our own script averages over energy, so counts and shares are approximate.", "A shell's centre is the mean energy of the middle 80% of its filled states, over all its element's atoms, and its marks are the means around their 10% and 90% points. Its count includes its share of the bonds, so a formally empty shell has one too.", "What a shell has below the lowest energy that is counted, as in the 2s bands of N, O and F, is left out, so its count can be short.", "Energies are from the valence-band top, and states are counted down to −12 eV. A shell may have gaps between its marks, so its centre is a mean and needn't be a level. Weight in a distant band can pull a mark far out, and the centre too.", "The shares of the highest filled and the lowest empty state are means over any states that are degenerate with them. Those within 0.3 eV can differ, since a flatter band nearby can outweigh that state.", "The rest of the states lies in shells that aren't named, such as most elements' outer s, or in no orbital, as between the atoms.", "The remaining notes are on the crystal's structure and ground state.", "In a crystal of molecules, the gap in r²SCAN+rVV10 was typically 35 to 45% narrower than by G₀W₀ in our tests."], "values": {"filled_shells": {"N 2p": {"electrons_per_atom": 3.4, "centre_eV": -3.72, "lower_mark_eV": -9.4, "upper_mark_eV": -0.5}, "H 1s": {"electrons_per_atom": 0.5, "centre_eV": -6.42, "lower_mark_eV": -6.9, "upper_mark_eV": -5.3}}, "shares_within_0.3_eV_of_the_valence_band_top_percent": {"N 2p": 89, "the rest": 11}, "shares_within_0.3_eV_of_the_conduction_band_bottom_percent": {"N 2p": 94, "the rest": 5}, "shares_of_the_highest_filled_state_percent": {"N 2p": 88, "the rest": 11}, "shares_of_the_lowest_empty_state_percent": {"N 2p": 93, "the rest": 7}}, "structure": {"cell": {"a": 9.768, "b": 3.587, "c": 10.274}, "sites": [["N", "4c", 0, 0.4468, 0.25], ["N", "4d", 0.25, 0, 0.1275], ["N", "8f", 0.152, 0.1281, 0.5521], ["N", "8f", 0.1892, 0.0786, 0.43], ["H", "8f", 0.0449, 0.3918, 0.6785], ["H", "8f", 0.0742, 0.2857, 0.2951]], "relaxed_in": "r²SCAN+rVV10", "starting_structure": "a measured one from the Crystallography Open Database"}, "ground_state": {"method": "r²SCAN+rVV10", "program": "our DFT code", "energy_above_hull_meV_per_atom": 213, "magnetic_order": "none"}, "notes_on_the_results": {"notes": ["The remaining notes are on the crystal's structure and ground state.", "Its volume ends 7% smaller and its cell's b ends 9% shorter than in the measured structure from which it began. The calculation leaves out thermal and zero-point expansion."]}, "run_times": {"this_property": ["Our DFT code, r²SCAN+rVV10 single point with density of states (40 atoms, 63 k-points, 576-point k-mesh for the density of states): 42 s on 16 vCPUs (AMD EPYC)."]}}